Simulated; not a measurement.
{"title": "On bare wurtzite ZnO(10-10), one Zn atom takes 2 Cl and then 1 PEt₃", "sort": "ligand addition", "process": "A model of a step in thermal atomic layer etching. Materials and reagents are varied systematically, so this pair needn't be a known or workable etch.", "surface": "bare wurtzite ZnO(10-10). The reacting atom is one of the top Zn atoms, chosen for its low coordination. It starts with 3 O as neighbours.", "notation": "Each energy is that of its equation's right side less the left, so it's negative where energy is released. What isn't in square brackets is a gas. PEt₃ is triethylphosphine.", "series": [{"series": "On oxides, a metal atom takes 2 Cl and then 1 PEt₃", "what_changes": "the surface", "here": "bare wurtzite ZnO(10-10)"}, {"series": "On bare wurtzite ZnO(10-10), one Zn atom takes 2 Cl and then 1 of a neutral base", "what_changes": "the ligand", "here": "PEt₃"}, {"series": "On bare wurtzite ZnO(10-10), one Zn atom takes 2 Cl and then one PEt₃ after another", "what_changes": "their number", "here": 1}], "method": {"slab": "The slab was cut from the bulk crystal, with 4 bilayers, of which the lowest 2 are held. Its back is bare and relaxed. For this record DFT relaxed all but the 64 held atoms of the slab's 128 (Zn₆₄O₆₄), in a periodic cell of 12.23 by 12.23 Å at 116° (1.34 nm²) that is 30 Å high.", "dft": "Plane-wave PAW DFT in our DFT code, with a cutoff of 570 eV (around which the plane waves fade out), the Γ point alone, Gaussian smearing of 0.02 eV and a dipole correction. Each gas is one molecule in a box, at the same cutoff. Structures were converged on r²SCAN+rVV10's own forces, to 0.03 eV/Å unless a doubt says otherwise, by our optimiser, in which a learned potential only chooses the next point. Each energy is then a single point with a search for lower electronic states, magnetic ones included. The values in HSE06-D3(BJ), rev-vdW-DF2, RPBE and ωB97M-V are such single points on r²SCAN+rVV10's structures, and not those methods' own minima or saddles. RPBE has no dispersion term, so can put a state that dispersion binds, as it does a large adsorbed molecule, far too high.", "search": "Each changed surface was searched with the potential PET-MAD-S 1.6, learned from r²SCAN without spin, with D3(BJ) added, in 480 to 768 relaxations from random starts, short hot dynamics, ligands placed anew, hops of anions and hops of protons. Only forms in which every ligand is whole and bonded to the reacting atom, and no other metal atom has moved by over 1.6 Å, were counted. Those counts include a deeper search, from new starts and with more moves of anions, for the surface with 2 Cl on its Zn atom and 2 H on its O atoms, the surface with 2 Cl and 1 PEt₃ on its Zn atom and 2 H on its O atoms and the surface without its Zn atom and with 2 H in its place. Some of its starts had the Cl and OH where other ligands' searches had put them. The vacancy was also searched without the limit on moves, which gained 0.1 eV at most. Molecules' shapes and spins were searched with the learned potential OrbMol-v2. DFT relaxed the lowest one or few of each, and its own lowest is given. A lower form may exist.", "crystal": "The bulk crystal is ZnO in the space group P6_3mc, relaxed in r²SCAN+rVV10, with a 7×7×4 mesh of k-points."}, "known_errors": ["This sort of step hasn't been checked against measurements on surfaces.", "A search with twice the effort and another seed led DFT to a form of one of the changed surfaces over 0.1 eV lower in 11 of 46 repeated cases (by up to 1.33 eV). Those repeats were made without any deeper search. On halides, slabs with 1.5 to 2.1 times the atoms changed 12 cases' energies by 0.076 eV on average (2.1% of their mean size), and by at most 0.22. VASP, on the same structures and where it found the same total moments, changed 26 cases' energies by 0.035 eV on average (1.3% of their mean size), and by at most 0.18. A finer k-mesh changed 24 cases' energies by 0.007 eV on average (0.2% of their mean size), and by at most 0.08.", "With two or more ligands on the atom, one search alone can miss a far lower form. ", "Molecules and crystals passed our check of the changes between like cases, against measured or tabulated enthalpies, which include the vibrations that these energies lack. r²SCAN+rVV10's mean errors, with their shares of the enthalpies' mean size, were 0.17 eV (5%) for 19 sublimations of halides, 0.10 eV (9%) for 13 gaseous dimers and adducts, 0.31 eV (33%) for 9 gas reactions that each exchange two to four F for Cl (half of it from InF₃ alone) and 0.33 eV (35%) for 4 reactions that form gaseous acetylacetonates. In the first two groups its values mostly lie above the enthalpies. On r²SCAN+rVV10's structures the four shares were 4, 8, 50 and 52% in HSE06-D3(BJ); 11, 10, 39 and 46% in rev-vdW-DF2; 43, 42, 41 and 53% in RPBE; 4, 5, 35 and 24% in ωB97M-V.", "Energies are electronic ones, extrapolated to no smearing, with no zero-point, thermal or entropy terms and no spin–orbit coupling. They hold for this slab and coverage, and the slab's size wasn't varied for this case.", "These are differences between minima. No barrier was calculated, nor any decomposition of the ligands, and each gas is the one written molecule, though some would condense or form larger ones."], "values": [{"quantity": "energy to take up the last ligand", "definition": "[the surface with 2 Cl on its Zn atom and 2 H on its O atoms] + PEt₃ → [the surface with 2 Cl and 1 PEt₃ on its Zn atom and 2 H on its O atoms]", "eV": {"r²SCAN+rVV10": -1.72, "HSE06-D3(BJ)": -1.79, "rev-vdW-DF2": -1.55, "RPBE": -0.43, "ωB97M-V": -1.65}, "agreement": "The 4 methods with dispersion agree on the sign, and span 0.24 eV, or 14% of r²SCAN+rVV10's value. RPBE, without dispersion, has the same sign as r²SCAN+rVV10."}, {"quantity": "energy for the atom to leave with its ligands", "definition": "[the surface with 2 Cl and 1 PEt₃ on its Zn atom and 2 H on its O atoms] → [the surface without its Zn atom and with 2 H in its place] + ZnCl₂(PEt₃)", "eV": {"r²SCAN+rVV10": 3.55, "HSE06-D3(BJ)": 3.62, "rev-vdW-DF2": 3.0, "RPBE": 1.09, "ωB97M-V": 3.57}, "agreement": "The 4 methods with dispersion agree on the sign, and span 0.62 eV, or 17% of r²SCAN+rVV10's value. RPBE, without dispersion, has the same sign as r²SCAN+rVV10."}, {"quantity": "energy of the whole removal from this site", "definition": "[the starting surface] + 2 HCl + PEt₃ → [the surface without its Zn atom and with 2 H in its place] + ZnCl₂(PEt₃)", "eV": {"r²SCAN+rVV10": -2.41, "HSE06-D3(BJ)": -2.45, "rev-vdW-DF2": -2.33, "RPBE": -2.4, "ωB97M-V": -2.39}, "agreement": "The 4 methods with dispersion agree on the sign, and span 0.12 eV, or 5% of r²SCAN+rVV10's value. RPBE, without dispersion, has the same sign as r²SCAN+rVV10."}, {"quantity": "energy of the whole removal from the bulk crystal", "definition": "[one Zn atom's share of the bulk crystal] + 2 HCl + PEt₃ → ZnCl₂(PEt₃) + H₂O", "eV": {"r²SCAN+rVV10": -1.17, "HSE06-D3(BJ)": -1.29, "rev-vdW-DF2": -1.22, "RPBE": -1.64, "ωB97M-V": -1.13}, "agreement": "The 4 methods with dispersion agree on the sign, and span 0.16 eV, or 14% of r²SCAN+rVV10's value. RPBE, without dispersion, has the same sign as r²SCAN+rVV10."}], "notes": ["With 2 Cl, a ligand is mainly bonded to a neighbouring Zn atom.", "In the search for the surface with 2 Cl and 1 PEt₃ on its Zn atom and 2 H on its O atoms, the learned potential met a form 0.62 eV below its own lowest, in which a ligand was no longer bonded to the reacting atom, and which DFT didn't calculate. That form was passed over, so the state may be metastable.", "With 2 Cl and 1 PEt₃, the Zn atom has moved 4.6 Å from its site, and is already partly removed."], "states": {"about": "All of these are r²SCAN+rVV10's, unless a key names another method. An atom's number is its place in the cell, and a bonded neighbour is any atom within about 1.3 times the sum of the covalent radii. A slab's gap and edges are those of the whole thin slab at its k-points, surface states and underside included, so they aren't the material's own. Where a molecule has no bound empty level, its LUMO is a state of its box. The dipole is the whole cell's, and is positive where its positive end is on top. Numbers differ from state to state. Positions are those of the reacting atom, its ligands and their bonded neighbours, or of the atoms around a vacancy, with the vacuum along +z.", "each": [{"state": "the starting surface", "formula": "Zn₆₄O₆₄", "bonded_neighbours_Å": {"Zn115": "O123 1.84, O107 1.91, O110 1.91"}, "bonds_that_tie_it_to_the_surface_Å": {"Zn115": [1.84, 1.91, 1.91]}, "bader_charges_e": {"Zn115": 1.25}, "gap_eV": {"r²SCAN+rVV10": 1.26, "HSE06-D3(BJ)": 2.55}, "band_edges_from_the_vacuum_eV": {"r²SCAN+rVV10": {"highest_filled": -5.91, "lowest_empty": -4.65}, "HSE06-D3(BJ)": {"highest_filled": -6.72, "lowest_empty": -4.17}}, "dipole_e_Å": -0.02, "positions_Å": "O107 -3.77 9.94 14.35; O110 -5.47 7.20 14.35; Zn115 -3.92 8.13 14.97; O123 -2.39 7.18 15.32"}, {"state": "the surface with 2 Cl on its Zn atom and 2 H on its O atoms", "formula": "Zn₆₄H₂O₆₄Cl₂", "other_starts_relaxed_by_dft_lie_higher_by_eV": [0.0, 0.19, 0.19], "bonded_neighbours_Å": {"Zn115": "O110 1.98, O107 2.01, O123 2.13, Cl131 2.35, Cl129 2.73", "H130": "O123 0.97", "H132": "O126 0.97"}, "bonds_that_tie_it_to_the_surface_Å": {"Zn115": [1.98, 2.01, 2.13]}, "ligands'_bonds_to_metal_atoms_Å": ["Cl: Cl129–Zn115 2.73, Cl129–Zn118 2.23", "Cl: Cl131–Zn115 2.35, Cl131–Zn116 2.36"], "rise_from_its_starting_place_Å": 0.56, "bader_charges_e": {"Zn115": 1.3, "Cl129": -0.65, "Cl131": -0.62, "sum over the ligands": -1.27}, "gap_eV": {"r²SCAN+rVV10": 1.3, "HSE06-D3(BJ)": 2.59}, "dipole_e_Å": -0.31}, {"state": "the surface with 2 Cl and 1 PEt₃ on its Zn atom and 2 H on its O atoms", "formula": "Zn₆₄PC₆H₁₇O₆₄Cl₂", "other_starts_relaxed_by_dft_lie_higher_by_eV": [0.0, 0.1, 0.71, 0.79, 0.86, 1.15], "bonded_neighbours_Å": {"Zn115": "O127 1.94, P132 2.34, Cl154 2.36, Cl131 2.38", "H129": "O123 0.96", "H130": "O110 0.98"}, "bonds_that_tie_it_to_the_surface_Å": {"Zn115": [1.94]}, "ligands'_bonds_to_metal_atoms_Å": ["Cl: Cl131–Zn115 2.38, Cl131–Zn119 2.34", "PEt₃: P132–Zn115 2.34", "Cl: Cl154–Zn115 2.36, Cl154–Zn118 2.31"], "rise_from_its_starting_place_Å": 2.1, "bader_charges_e": {"Zn115": 1.07, "Cl131": -0.65, "P132": 1.66, "Cl154": -0.64, "sum over the ligands": -0.98}, "gap_eV": {"r²SCAN+rVV10": 1.32, "HSE06-D3(BJ)": 2.62}, "band_edges_from_the_vacuum_eV": {"r²SCAN+rVV10": {"highest_filled": -4.93, "lowest_empty": -3.6}, "HSE06-D3(BJ)": {"highest_filled": -5.8, "lowest_empty": -3.18}}, "dipole_e_Å": 0.72, "positions_Å": "O110 -5.42 7.18 14.37; Zn115 -7.99 7.71 17.06; Zn118 -5.72 5.42 15.40; Zn119 -10.23 8.21 15.26; O123 -2.43 7.16 15.27; O127 -8.47 7.29 15.23; H129 -2.40 7.15 16.23; H130 -4.67 7.72 14.71; Cl131 -10.28 8.01 17.59; P132 -6.75 9.39 18.12; C133 -4.98 9.22 17.69; C134 -4.10 10.43 18.02; C135 -7.19 11.16 17.93; C136 -8.70 11.42 17.82; C137 -6.83 9.21 19.95; C138 -6.69 7.78 20.46; H139 -4.64 8.32 18.21; H140 -4.93 9.02 16.62; H141 -4.15 10.71 19.07; H142 -3.05 10.18 17.81; H143 -4.37 11.29 17.41; H144 -6.78 11.69 18.80; H145 -6.66 11.53 17.05; H146 -8.90 12.48 17.63; H147 -9.23 11.14 18.73; H148 -9.17 10.83 17.02; H149 -6.05 9.85 20.37; H150 -7.79 9.63 20.25; H151 -5.75 7.31 20.13; H152 -6.71 7.76 21.55; H153 -7.50 7.15 20.09; Cl154 -6.64 5.82 17.48"}, {"state": "PEt₃", "formula": "PC₆H₁₅", "other_starts_relaxed_by_dft_lie_higher_by_eV": [0.1], "bader_charges_e": {"P1": 1.51}}, {"state": "the surface without its Zn atom and with 2 H in its place", "formula": "Zn₆₃H₂O₆₄", "other_starts_relaxed_by_dft_lie_higher_by_eV": [0.09, 0.2], "bonded_neighbours_Å": {"H128": "O122 0.96", "H129": "O110 0.98", "O107": "Zn115 1.88, Zn104 1.93, Zn83 1.93", "O110": "H129 0.98, Zn117 1.96, Zn103 2.04, Zn86 2.06", "O122": "H128 0.96, Zn102 1.93, Zn99 1.94"}, "gap_eV": {"r²SCAN+rVV10": 1.29, "HSE06-D3(BJ)": 2.58}, "dipole_e_Å": 0.09, "positions_Å": "O107 -3.80 9.80 14.37; O110 -5.43 7.28 14.33; O122 -2.07 6.98 15.39; H128 -2.56 7.30 16.15; H129 -4.73 7.89 14.66"}, {"state": "ZnCl₂(PEt₃)", "formula": "ZnPC₆H₁₅Cl₂", "other_starts_relaxed_by_dft_lie_higher_by_eV": [0.09], "bonded_neighbours_Å": {"Zn1": "Cl2 2.14, Cl3 2.15, P4 2.34"}, "bader_charges_e": {"Zn1": 0.99, "Cl2": -0.65, "Cl3": -0.66, "P4": 1.68}, "homo_lumo_gap_eV": {"r²SCAN+rVV10": 5.0, "HSE06-D3(BJ)": 5.8}, "positions_Å": "Zn1 7.92 7.97 11.81; Cl2 9.35 6.62 12.65; Cl3 5.86 8.43 12.25; P4 8.58 9.38 10.06; C5 10.37 9.42 9.70; C6 10.90 8.07 9.25; C7 7.74 8.94 8.50; C8 8.06 9.83 7.30; C9 8.09 11.09 10.43; C10 8.61 11.56 11.79; H11 10.86 9.73 10.62; H12 10.57 10.20 8.96; H13 11.98 8.11 9.11; H14 10.69 7.30 9.99; H15 10.46 7.76 8.30; H16 7.98 7.90 8.29; H17 6.67 8.96 8.73; H18 7.79 10.87 7.48; H19 7.51 9.49 6.42; H20 9.13 9.80 7.05; H21 8.42 11.75 9.63; H22 6.99 11.09 10.43; H23 8.23 10.93 12.59; H24 9.70 11.56 11.83; H25 8.27 12.58 11.99"}, {"state": "HCl", "formula": "HCl", "bonded_neighbours_Å": {"H1": "Cl2 1.28"}, "bader_charges_e": {"H1": 0.29, "Cl2": -0.29}}, {"state": "H₂O", "formula": "H₂O", "bonded_neighbours_Å": {"H1": "O2 0.96"}, "bader_charges_e": {"H1": 0.57, "O2": -1.14}}]}, "run_times": ["r²SCAN+rVV10 relaxation in our DFT code, with the learned potential PET-MAD choosing the steps, 18 runs (128 to 154 atoms): 30 to 286 s each on 16 vCPUs (AMD EPYC, Intel Xeon).", "r²SCAN+rVV10 single point in our DFT code, with a search for lower electronic states, 18 runs (128 to 154 atoms): 63 to 388 s each on 16 vCPUs (AMD EPYC, Intel Xeon).", "search for low forms with the learned potential PET-MAD and D3(BJ), 19 runs (129 to 156 atoms): 736 to 4,047 s each on 16 vCPUs (AMD EPYC, Intel Xeon).", "search for low forms with the learned potential PET-MAD and D3(BJ), 3 runs (128 to 129 atoms): 1,437 to 2,413 s each on 32 vCPUs (AMD EPYC).", "rev-vdW-DF2 single point in our DFT code, with a search for lower electronic states, 5 runs (128 to 154 atoms): 40 to 82 s each on 16 vCPUs (AMD EPYC, AMD EPYC 9R45).", "RPBE single point in our DFT code, with a search for lower electronic states, 5 runs (128 to 154 atoms): 31 to 74 s each on 16 vCPUs (AMD EPYC, Intel Xeon).", "HSE06-D3(BJ) single point in our DFT code, with a search for lower electronic states, 3 runs (128 to 132 atoms): 13 to 17 s each on one H200.", "ωB97M-V single point in our DFT code, with a search for lower electronic states (128 atoms): 30 s on one H100.", "ωB97M-V single point in our DFT code, with a search for lower electronic states, 3 runs (129 to 132 atoms): 30 to 36 s each on one H200.", "HSE06-D3(BJ) single point in our DFT code, with a search for lower electronic states (154 atoms): 504 s on 16 vCPUs (Intel Xeon).", "ωB97M-V single point in our DFT code, with a search for lower electronic states (154 atoms): 1,467 s on 16 vCPUs (Intel Xeon).", "search for a molecule's low forms with the learned potential OrbMol-v2, 4 runs (2 to 25 atoms): 8 to 73 s each on 8 vCPUs (AMD EPYC, Intel Xeon).", "r²SCAN+rVV10 relaxation of a molecule in our DFT code, with the learned potential OrbMol-v2 choosing the steps, 6 runs (2 to 25 atoms): 13 to 123 s each on 16 vCPUs (AMD EPYC, Intel Xeon).", "r²SCAN+rVV10 single point of a molecule in our DFT code, with a search for lower electronic states, 4 runs (2 to 22 atoms): 32 to 63 s each on 8 vCPUs (AMD EPYC).", "rev-vdW-DF2 single point of a molecule in our DFT code, with a search for lower electronic states, 3 runs (2 to 22 atoms): 18 to 40 s each on 8 vCPUs (AMD EPYC).", "RPBE single point of a molecule in our DFT code, with a search for lower electronic states, 3 runs (2 to 22 atoms): 9 to 18 s each on 8 vCPUs (AMD EPYC).", "HSE06-D3(BJ) single point of a molecule in our DFT code, with a search for lower electronic states (22 atoms): 15 s on one H200.", "ωB97M-V single point of a molecule in our DFT code, with a search for lower electronic states (22 atoms): 21 s on one H200.", "HSE06-D3(BJ) single point in our DFT code, with a search for lower electronic states (129 atoms): 26 s on one H100.", "r²SCAN+rVV10 single point of a molecule in our DFT code, with a search for lower electronic states, 2 runs (25 atoms): 57 to 63 s each on 16 vCPUs (AMD EPYC, Intel Xeon).", "rev-vdW-DF2 single point of a molecule in our DFT code, with a search for lower electronic states (25 atoms): 81 s on 16 vCPUs (Intel Xeon Platinum 8259CL).", "RPBE single point of a molecule in our DFT code, with a search for lower electronic states (25 atoms): 24 s on 16 vCPUs (Intel Xeon).", "HSE06-D3(BJ) single point of a molecule in our DFT code, with a search for lower electronic states (25 atoms): 277 s on 16 vCPUs (Intel Xeon).", "ωB97M-V single point of a molecule in our DFT code, with a search for lower electronic states (25 atoms): 391 s on 16 vCPUs (Intel Xeon).", "HSE06-D3(BJ) single point of a molecule in our DFT code, with a search for lower electronic states, 2 runs (2 to 3 atoms): 17 to 20 s each on 8 vCPUs (AMD EPYC).", "ωB97M-V single point of a molecule in our DFT code, with a search for lower electronic states, 2 runs (2 to 3 atoms): 60 to 66 s each on 8 vCPUs (AMD EPYC).", "r²SCAN+rVV10 single point of the bulk crystal in our DFT code, with a search for lower electronic states (4 atoms): 4 s on 16 vCPUs (AMD EPYC).", "rev-vdW-DF2 single point of the bulk crystal in our DFT code, with a search for lower electronic states (4 atoms): 4 s on 16 vCPUs (AMD EPYC).", "RPBE single point of the bulk crystal in our DFT code, with a search for lower electronic states (4 atoms): 4 s on 16 vCPUs (AMD EPYC).", "HSE06-D3(BJ) single point of the bulk crystal in our DFT code, with a search for lower electronic states (4 atoms): 14 s on one H200.", "ωB97M-V single point of the bulk crystal in our DFT code, with a search for lower electronic states (4 atoms): 14 s on one H100."]}